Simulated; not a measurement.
{"series": "AlI* → Al* + I* on RhAl(110)", "what_changes": "the layer that covers the face", "about": "These values are gathered from the members' own records, and the series may have further members that aren't given here. A pair of members is compared in the methods that have both. The methods disagree on it if two put it in opposite orders, each by more than any stated margin, and it's otherwise too close to tell if one is within that margin. Signs are counted likewise. A percentage is null where the mean size is within the margin. Agreement between methods doesn't show that they're right.", "quantities": [{"quantity": "the top above the free molecule, in eV", "methods_and_checks": ["Plane-wave PAW DFT. rev-vdW-DF2 made the structures and vibrations, from starts that learned potentials proposed, and r²SCAN+rVV10, optB88-vdW and RPBE are single points on those structures. optB88-vdW is close kin to rev-vdW-DF2, so their agreement shows little. RPBE has no dispersion, so it binds large fragments too weakly, to the slab and to each other. A star marks what is adsorbed. Energies are electronic, with no zero-point energy unless they say so. PET-MAD ran with D3 dispersion. A covered cell keeps its whole layer, and no barrier to getting through that is counted. Against 15 barriers of small molecules on Ru, Rh, Ir and NiAl, derived from measurements (three are those of functionals that match molecular beams, one of them RPBE), the mean absolute error was 0.41 eV (46% of the mean size) in rev-vdW-DF2, 0.50 (55%) in r²SCAN+rVV10, 0.35 (39%) in optB88-vdW and 0.16 (18%) in RPBE. On average rev-vdW-DF2 put the 7 from the gas 0.56 eV (77%) too low, the 5 splittings on the surface 0.29 eV (31%) too low and the 3 recombinations 0.28 eV (22%) too high. In rev-vdW-DF2, 29 differences between them of over 0.2 eV (0.87 on average) were 58% off, and 86% had the right sign. So rev-vdW-DF2 missed our pass mark (0.2 eV and 25%, with differences under 50% off and 85% right in sign). RPBE met it. Trends between faces are barely tested. No measured case had a halogen, a precursor or a large ligand, or was on Mo or a silicide. That check is of clean faces. Among spectators only two values were checked, water's binding among O on Ru and CO's barrier to burning among O on Rh (with 0.44 of a layer, against the measured 0.5), and the mean absolute error was 0.18 eV (20% of the mean size) in rev-vdW-DF2, 0.33 (37%) in r²SCAN+rVV10, 0.18 (21%) in optB88-vdW and 0.27 (30%) in RPBE. These are too few for a pass."], "members": [{"member": "none", "rev-vdW-DF2": -2.66, "r²SCAN+rVV10": -3.12, "optB88-vdW": -2.57, "RPBE": -1.98}, {"member": "P*, 8 in the cell, or 7.9 a nm²", "note": "Its own record lists doubts.", "rev-vdW-DF2": -0.94, "r²SCAN+rVV10": -1.2, "optB88-vdW": -0.84, "RPBE": -0.17}, {"member": "O*, 9 in the cell, or 8.9 a nm²", "note": "Its own record lists doubts.", "rev-vdW-DF2": -3.26, "r²SCAN+rVV10": -3.71, "optB88-vdW": -3.25, "RPBE": -2.4}], "agreement": {"margin": 0.05, "all methods but RPBE": {"on_each_member's_sign": {"agree": 3, "disagree": 0}, "on_each_pair's_order": {"agree": 3, "disagree": 0}}, "all methods": {"on_each_member's_sign": {"agree": 3, "disagree": 0}, "on_each_pair's_order": {"agree": 3, "disagree": 0}}, "r²SCAN+rVV10 against rev-vdW-DF2": {"on_each_member's_sign": {"agree": 3, "disagree": 0}, "on_each_pair's_order": {"agree": 3, "disagree": 0}, "mean_difference": -0.39, "mean_absolute_difference_as_percent_of_the_mean_size": 17.1, "mean_absolute_difference_in_changes_between_members_as_percent_of_their_mean_size": 8.6}, "optB88-vdW against rev-vdW-DF2": {"on_each_member's_sign": {"agree": 3, "disagree": 0}, "on_each_pair's_order": {"agree": 3, "disagree": 0}, "mean_difference": 0.0667, "mean_absolute_difference_as_percent_of_the_mean_size": 2.9, "mean_absolute_difference_in_changes_between_members_as_percent_of_their_mean_size": 3.9}, "RPBE against rev-vdW-DF2": {"on_each_member's_sign": {"agree": 3, "disagree": 0}, "on_each_pair's_order": {"agree": 3, "disagree": 0}, "mean_difference": 0.77, "mean_absolute_difference_as_percent_of_the_mean_size": 33.7, "mean_absolute_difference_in_changes_between_members_as_percent_of_their_mean_size": 7.8}}}]}